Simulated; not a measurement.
{"formula": "Rb3La2CeO6", "space_group": "C2/m", "property": "effective masses", "method": {"name": "r²SCAN+U without spin–orbit coupling or phonons, as the bare bands' conductivity masses, averaged over each edge's carriers at 300 K", "program": "The DFT code and BoltzTraP2 26.3.1"}, "notes": ["A carrier's mass is the harmonic mean over directions.", "The distance to the next band is the least at one k-point, among the states within 0.1 eV of the edge.", "A density-of-states mass is that of one band with both spins which would hold as many carriers.", "The moments are held in their order, which a real crystal may have lost at 300 K. Another order, even of nearly the same energy, can halve or double a heavy mass.", "Values are capped at 50 mₑ. A heavier mass is only rough, and the interpolation's noise can make it far too light.", "These masses can depend strongly on the U, and with the same U two codes differed by a quarter in one of our tests. Real carriers in such a crystal may hop as small polarons, which are left out.", "Coordinates of k are in the reciprocal axes of the conventional cell.", "The remaining notes are on the crystal's structure and ground state.", "In our tests on UO₂, CeO₂ and CeF₃, the gap in r²SCAN+U was about 1 to 3 eV too narrow (against the measured gaps in Chen and Kaltsoyannis, J. Phys. Chem. C 126, 11426, 2022; Lukens et al., Chemical Science, 2023; and Itoh et al., Journal of Luminescence, 2009).", "r²SCAN+U can choose the wrong magnetic order, or give one to a crystal that really has none."], "caution": "Some of these results are doubtful; see the notes after them.", "structure": {"cell": {"a": 6.442, "b": 11.158, "c": 6.877, "beta": 108.19}, "sites": [["Rb", "2a", 0, 0, 0], ["Rb", "4g", 0, 0.3341, 0], ["La", "4h", 0, 0.1667, 0.5], ["Ce", "2d", 0, 0.5, 0.5], ["O", "4i", 0.2307, 0, 0.682], ["O", "8j", 0.2256, 0.3351, 0.6821]], "relaxed_in": "r²SCAN+U (U = 1 eV on Ce)", "starting_structure": "a calculated one from the Alexandria database"}, "values": {"electron_mass_mₑ": 0.7, "electron_masses_by_direction_mₑ": {"normal to the ab plane": 0.64, "along a": 0.74, "along b": 0.74}, "electron_density_of_states_mass_mₑ": 1.0, "effective_density_of_conduction_states_at_300_K_per_cm3": 2.7e+19, "conduction_bottom_at": "zone-boundary point k = (0, 1, 0)", "distance_to_the_next_conduction_band_of_its_spin_eV": 0.6, "distance_to_the_conduction_bottom_of_the_other_spin_eV": 0.05, "hole_mass_mₑ": "over 50", "hole_masses_by_direction_mₑ": {"at 15° from the normal to the ab plane": "over 50", "at 15° from a": "over 50", "along b": "over 50"}, "hole_density_of_states_mass_mₑ": 19, "effective_density_of_valence_states_at_300_K_per_cm3": 2.1e+21, "valence_top_at": "Γ", "distance_to_the_next_valence_band_of_its_spin_eV": 2.87, "distance_to_the_valence_top_of_the_other_spin_eV": 2.88}, "ground_state": {"method": "r²SCAN+U", "program": "dft", "energy_above_hull_meV_per_atom": 0, "magnetic_order": "ferromagnetic", "kind_of_order_is_decided_in_this_method": false}, "notes_on_the_results": {"notes": ["The valence band comes within 0.02 eV of its top at the zone-boundary point k = (0, 1, 0) too.", "Holes, whose edge lies at Γ: 120 mₑ at 15° from the normal to the ab plane, 360 at 15° from a and 1100 along b, with a harmonic mean of 260. Their band comes within 0.02 eV of that edge at the zone-boundary point k = (0, 1, 0), where the gap counts as direct. Their density-of-states mass, that of one band with both spins which would hold as many carriers as all their valleys do, is 19.2 mₑ. At the edge's own wavevector, the next band of its spin lies 2.89 eV lower. Among the states within 0.1 eV of the edge, that vertical distance falls to about 2.87 eV. The other spin's edge lies about 2.88 eV lower.", "The gap of these bands, 1.01 eV, is well under HSE06's, 2.43, so their edges may be other states than the real ones, or have other shapes.", "The conduction band may be cerium's 4f, which r²SCAN misplaces.", "The remaining notes are on the crystal's structure and ground state.", "The magnetic order is undecided, since the lowest states are too close to rank with confidence."], "on_the_method": {"known_error": "We have no test on magnets or on bands as narrow as its holes', whose masses depend strongly on the functional and the U, and whose real carriers often hop as small polarons."}}, "run_times": {"this_property": ["r²SCAN+U single point with band energies, 5 runs (12 atoms, 192 k-points, spin-polarised): from 20 s (bands at 77 k-points) to 84 s (bands at 320 k-points) on 16 vCPUs, summing to 4.2 min.", "BoltzTraP2, band interpolation and Boltzmann transport (12 atoms, 5 bands, 574 irreducible k-points): 7 s on 4 vCPUs (AMD EPYC).", "Together these used 68 vCPU-minutes."]}}